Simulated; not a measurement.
{"formula": "NaInSnSe4", "space_group": "I-4", "property": "effective masses", "method": {"name": "r²SCAN+rVV10 without spin–orbit coupling or phonons, as the bare bands' conductivity masses, averaged over each edge's carriers at 300 K", "program": "The DFT code and BoltzTraP2 26.3.1", "known_error": "In our tests against HSE06 with spin–orbit coupling, r²SCAN's mean masses were 8% off for the electrons of 12 semiconductors and 13% off for the holes of nine, which were mostly too light."}, "notes": ["A carrier's mass is the harmonic mean over directions.", "The distance to the next band is the least at one k-point, among the states within 0.1 eV of the edge.", "Spin–orbit coupling on its heavy atoms can change the masses markedly.", "The remaining notes are on the crystal's structure and ground state.", "The gap in r²SCAN+rVV10 is typically 20 to 30% too narrow, by our tests."], "structure": {"cell": {"a": 6.668, "c": 9.655}, "sites": [["Na", "2a", 0, 0, 0], ["In", "2b", 0, 0, 0.5], ["Sn", "2c", 0, 0.5, 0.25], ["Se", "8g", 0.2277, 0.2366, 0.3571]], "relaxed_in": "r²SCAN+rVV10", "starting_structure": "a calculated one, made by putting other elements into a structure from the Materials Project or the Crystallography Open Database and relaxing it with the learned potential PET-OMat"}, "values": {"electron_mass_mₑ": 0.31, "electron_masses_by_direction_mₑ": {"in the ab plane": 0.28, "along c": 0.39}, "electron_density_of_states_mass_mₑ": 0.3, "effective_density_of_conduction_states_at_300_K_per_cm3": 4.1e+18, "conduction_bottom_at": "Γ", "distance_to_the_next_conduction_band_eV": 1.26, "hole_mass_mₑ": 1.9, "hole_masses_by_direction_mₑ": {"in the ab plane": 2.3, "along c": 1.4}, "hole_density_of_states_mass_mₑ": 2.3, "effective_density_of_valence_states_at_300_K_per_cm3": 8.6e+19, "valence_top_at": "Γ", "distance_to_the_next_valence_band_eV": 0.18}, "ground_state": {"method": "r²SCAN+rVV10", "program": "dft", "energy_above_hull_meV_per_atom": 51, "magnetic_order": "none"}, "run_times": {"this_property": ["r²SCAN+rVV10 single point with band energies, 2 runs (7 atoms, 4×4×4 k-mesh): 16 s (bands at 36 k-points) and 24 s (bands at 68 k-points) on 4 vCPUs (Intel Xeon).", "r²SCAN+rVV10 single point with band energies, 4 runs (7 atoms, 4×4×4 k-mesh): from 14 s (bands at 256 k-points) to 21 s (bands at 320 k-points) on 16 vCPUs (Intel Xeon), summing to 73 s.", "BoltzTraP2, band interpolation and Boltzmann transport (7 atoms, 4 bands, 555 irreducible k-points): 15 s on 4 vCPUs (AMD EPYC).", "Together these used 23 vCPU-minutes."]}}